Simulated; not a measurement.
{"formula": "BaW2TeO9", "space_group": "P2_1", "property": "electric field gradients and quadrupole couplings", "method": {"name": "r²SCAN", "program": "dft", "known_error": "In our tests on 74 crystals, 83 quadrupole couplings of various elements lay typically 10% from the measured ones, and within 25% four times in five, though small ones can be far off."}, "notes": ["The gradients are for atoms at rest. Vzz is the tensor's principal value of largest size. A coupling is the size of eQVzz/h, for the isotope's tabulated quadrupole moment Q (Stone, IAEA, INDC(NDS)-0833, 2021). A site's number counts its element's sites in the structure's order.", "Spin–orbit coupling is left out, which can move the gradients at and beside W and Te. In our tests it moved some heavy elements' by next to nothing, and Bi's in Bi₂Se₃ by over half.", "We haven't compared a gradient at W1 and W2 with measurement, so the known error doesn't cover it.", "The remaining notes are on the crystal's structure and ground state.", "A real form can lie above another if it is made at high pressure or temperature. DFT can also misrank two forms, as r²SCAN puts rutile above anatase, and hcp Co above bcc.", "In a wide-gap oxide of Ti, V, Nb, Ta, Mo or W, the gap in r²SCAN is typically 0 to 15% below the measured edge of absorption, by our tests."], "caution": "Some of these results are doubtful; see the notes after them.", "values": {"sites": {"Ba": {"Vzz_1e21_V_per_m2": 9.31, "asymmetry": 0.09, "isotope": "137Ba", "quadrupole_coupling_size_MHz": 53.2, "highest_NQR_line_MHz": 26.6}, "W1": {"Vzz_1e21_V_per_m2": 14.5, "asymmetry": 0.77}, "W2": {"Vzz_1e21_V_per_m2": 17.9, "asymmetry": 0.99}, "Te": {"Vzz_1e21_V_per_m2": -45.6, "asymmetry": 0.19}, "O1": {"Vzz_1e21_V_per_m2": 4.37, "asymmetry": 0.94, "Vzz_axis": "at 58° to its shortest bond (to W)", "isotope": "17O", "quadrupole_coupling_size_MHz": 2.71, "highest_NQR_line_MHz": 0.723}, "O2": {"Vzz_1e21_V_per_m2": 11.5, "asymmetry": 0.46, "Vzz_axis": "towards a neighbouring Te", "isotope": "17O", "quadrupole_coupling_size_MHz": 7.12, "highest_NQR_line_MHz": 2.05}, "O3": {"Vzz_1e21_V_per_m2": -6.78, "asymmetry": 0.79, "Vzz_axis": "at 90° to its shortest bond (to Te)", "isotope": "17O", "quadrupole_coupling_size_MHz": 4.2, "highest_NQR_line_MHz": 1.15}, "O4": {"Vzz_1e21_V_per_m2": 8.55, "asymmetry": 0.89, "Vzz_axis": "towards a neighbouring Te", "isotope": "17O", "quadrupole_coupling_size_MHz": 5.29, "highest_NQR_line_MHz": 1.43}, "O5": {"Vzz_1e21_V_per_m2": 2.7, "asymmetry": 0.48, "Vzz_axis": "at 75° to its shortest bond (to W)", "isotope": "17O", "quadrupole_coupling_size_MHz": 1.67, "highest_NQR_line_MHz": 0.482}, "O6": {"Vzz_1e21_V_per_m2": 3.08, "asymmetry": 0.23, "Vzz_axis": "at 89° to its shortest bond (to W)", "isotope": "17O", "quadrupole_coupling_size_MHz": 1.9, "highest_NQR_line_MHz": 0.565}, "O7": {"Vzz_1e21_V_per_m2": 5.16, "asymmetry": 0.37, "Vzz_axis": "at 27° to its shortest bond (to W)", "isotope": "17O", "quadrupole_coupling_size_MHz": 3.2, "highest_NQR_line_MHz": 0.935}, "O8": {"Vzz_1e21_V_per_m2": -3.32, "asymmetry": 0.91, "Vzz_axis": "at 14° to its shortest bond (to W)", "isotope": "17O", "quadrupole_coupling_size_MHz": 2.05, "highest_NQR_line_MHz": 0.551}, "O9": {"Vzz_1e21_V_per_m2": 1.85, "asymmetry": 0.95, "Vzz_axis": "at 82° to its shortest bond (to W)", "isotope": "17O", "quadrupole_coupling_size_MHz": 1.15, "highest_NQR_line_MHz": 0.306}}}, "structure": {"cell": {"a": 5.518, "b": 7.471, "c": 8.914, "beta": 90.38}, "sites": [["Ba", "2a", 0.2339, 0, 0.4372], ["W", "2a", 0.2797, 0.5201, 0.2638], ["W", "2a", 0.2777, 0.6985, 0.8243], ["Te", "2a", 0.1231, 0.2588, 0.9134], ["O", "2a", 0.0117, 0.144, 0.7037], ["O", "2a", 0.0399, 0.4813, 0.8289], ["O", "2a", 0.0494, 0.3413, 0.1254], ["O", "2a", 0.2074, 0.6779, 0.0564], ["O", "2a", 0.2123, 0.7195, 0.6314], ["O", "2a", 0.2692, 0.3719, 0.416], ["O", "2a", 0.4668, 0.9047, 0.8562], ["O", "2a", 0.4826, 0.0463, 0.1712], ["O", "2a", 0.478, 0.6844, 0.3334]], "relaxed_in": "r²SCAN", "starting_structure": "a measured one from the Crystallography Open Database"}, "ground_state": {"method": "r²SCAN", "program": "dft", "energy_above_hull_meV_per_atom": 8, "magnetic_order": "none"}, "notes_on_the_results": {"notes": ["By Löwdin's projections, O2's p orbital along the axis of Vzz holds 1.47 electrons, and the two across it 1.77 each on average; O3's p orbital along the axis of Vzz holds 1.81 electrons, and the two across it 1.63 each on average; O4's p orbital along the axis of Vzz holds 1.53 electrons, and the two across it 1.75 each on average. These counts move charge from anions to cations, so they compare only between sites with like neighbours, and to about 0.03 electron. In our tests such counts followed large changes of a gradient, but not always those of about 10%.", "Where the asymmetry is near 1, Vzz's sign and axis say little.", "The remaining notes are on the crystal's structure and ground state.", "The crystal lies 8 meV per atom above another structure of this formula, in space group Pnma."]}, "run_times": {"this_property": ["r²SCAN single point with electric field gradients (26 atoms, 112 k-points): 26 s on 16 vCPUs (AMD EPYC).", "r²SCAN single point (26 atoms, 112 k-points): 36 s on 16 vCPUs (AMD EPYC).", "Together these used 17 vCPU-minutes."]}}